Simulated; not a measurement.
{"material": "amorphous SiO₂/largely crystalline HfO₂ with an oxide layer of 75% Ac and 25% Eu", "family": "dipole layers between amorphous silica and largely crystalline hafnia", "design": {"dopant": "Eu", "codopant": "Ac", "share": 75}, "added_cations_1e14_per_cm2": {"Ac": 5.44, "Eu": 1.81}, "method": "Learned potentials made this structure. NEP89 quenched the two films, and PET-MAD relaxed them, and then, with every mass set to 25 u, melted the middle of the stack at 5000 K, held it at 3200 K for 4.5 ps, cooled it to 1400 K in 9 ps and then to 100 K, and relaxed it. r²SCAN in VASP at 420 eV (PAW, Γ point, dipole correction) then relaxed it for up to 12 steps, towards 0.12 eV/Å. Atoms tagged 0 stayed where the potentials put them, and those tagged 2 moved as one body. A threshold shift is the vacuum step of a blank, which is the same stack with a layer of HfO₂, less this stack's. The learned potential is poor for open 4f shells, so it melted Y in place of Eu, and only the DFT relaxation tells the two apart. There Eu is trivalent, with its 4f electrons held in the core, so their levels are left out of the gap. Our DFT code has no PAW file of Eu, Gd or Yb with 4f in the core, so VASP calculated these cells. The undoped ones are our DFT code's.", "check_against_measurements": "This method missed its check: for six elements, differences between mean shifts were 0.32 V off, where 0.25 was allowed and predicting no change gives 0.44. That supports a large change's direction, and not its size. The other quantities are unchecked. No measured shift was compared for Ac. No measured shift was compared for Eu.", "limits": "There is no silicon channel, gate metal or fixed charge, and the layer was put at the interface by hand. The potentials have no explicit long-range electrostatics. PET-MAD's energies favour large dipoles more than r²SCAN's do, so it probably exaggerates differences between layers. The slab's free faces can set its gap. The melt's height is fixed by an assumed volume for each oxide, which the added thickness mostly repeats.", "note": "This is one small glass. Its step scatters from glass to glass by 0.6 to 1.2 V, depending on the layer, so only the mean of many is a prediction. A state's shares are of its weight inside VASP's PAW spheres, and another division would give other shares.", "zero_of_the_shifts": "The blank only adds HfO₂ to HfO₂, which should shift nothing, yet its vacuum step lies 0.26 ± 0.05 V from that of the stack with no layer, for an unknown cause. So the zero of these shifts is unsure by about that much, and those from the blank were mostly more negative than the measured ones.", "threshold_shift_of_all_cells_V": {"mean": -0.591, "standard_error": 0.068, "cells": 127, "mean_from_the_stack_with_no_layer": -0.326}, "r2SCAN": {"vacuum_step_hafnia_less_silica_eV": -0.574, "slab_gap_eV": 3.971, "highest_filled_state_shares": {"O": 0.88, "Si": 0.0, "Hf": 0.02, "Eu": 0.02, "Ac": 0.08}, "lowest_empty_state_shares": {"O": 0.5, "Si": 0.18, "Hf": 0.05, "Eu": 0.05, "Ac": 0.21}, "threshold_shift_V": -0.997, "largest_force_left_eV_per_angstrom": 0.503, "dopants": {"Ac": {"effective_coordination_number": 5.15, "oxygen_bond_angstrom": 2.511, "share_of_its_oxygens_on_Si": 0.5, "share_of_its_oxygens_on_Hf": 0.58}, "Eu": {"effective_coordination_number": 5.6, "oxygen_bond_angstrom": 2.357, "share_of_its_oxygens_on_Si": 0.25, "share_of_its_oxygens_on_Hf": 0.75}}, "Si_O_Si_bridges": 42, "oxygens_on_one_Si": 12, "O_O_bonds": 0}, "structure_from_the_learned_potentials": {"cell_angstrom": [10.5, 10.5, 30.0], "elements": "O Si Si O O Si Si O O Si O O O O O O Si Si O O O O O Si O O O O O Si O O Si Si Si O O O O O Si O Si O O Si O Si O O O O O O Si Si Si O Si O Si O O O O O Si Si Si O O O O O O O Hf O O Hf Hf O Hf O Hf O O Hf O O O Hf O O Hf O Hf O O Hf O O O O Hf O O O Hf Hf O O O Hf O Hf O Hf O O O Hf O Hf O Hf O O O Hf O O Hf O O Hf O Hf O O O Hf O O O O Eu O O Ac O Ac O O O O Eu Ac Ac O Ac Ac O O", "tags": "01110110100100100000110011110000010110001101001101000110001101001101100012212112121121211212222111121122221221122221211121122112121112212211212211111111111111111111", "positions_angstrom": [[3.617, 1.126, 7.457], [1.55, 1.28, 10.935], [7.986, 1.05, 12.044], [8.173, 0.733, 10.435], [2.63, 7.328, 5.63], [7.038, 6.457, 11.976], [1.626, 2.687, 16.043], [6.095, 4.151, 5.867], [7.211, 7.112, 13.413], [1.507, 3.139, 6.253], [9.418, 0.23, 6.084], [1.712, 8.282, 9.91], [2.141, 4.634, 6.014], [0.182, 6.115, 6.076], [6.317, 3.089, 10.263], [10.441, 2.784, 5.921], [6.279, 2.517, 6.057], [1.749, 6.162, 6.406], [7.219, 9.412, 6.936], [8.988, 1.961, 8.007], [0.296, 3.382, 16.638], [8.917, 0.189, 13.033], [2.459, 2.173, 5.356], [8.832, 9.543, 7.037], [4.966, 5.104, 16.39], [4.028, 8.738, 10.918], [0.362, 6.063, 10.868], [1.81, 7.843, 12.391], [9.32, 8.074, 6.64], [2.61, 7.685, 8.726], [4.846, 8.746, 6.397], [6.202, 2.205, 7.656], [6.778, 5.261, 6.858], [5.773, 1.389, 14.059], [9.443, 6.507, 7.012], [0.212, 1.17, 10.021], [8.306, 2.657, 12.086], [1.699, 2.822, 7.848], [9.465, 6.393, 8.644], [7.808, 2.2, 5.606], [1.444, 6.169, 12.099], [5.752, 6.861, 11.108], [3.26, 8.761, 6.173], [8.734, 4.442, 10.256], [5.09, 1.649, 5.341], [9.194, 1.832, 6.382], [2.818, 1.618, 9.942], [2.427, 8.829, 11.228], [9.324, 9.931, 8.535], [8.409, 6.856, 11.116], [3.969, 6.852, 9.039], [2.619, 8.9, 7.651], [6.53, 4.688, 8.357], [1.917, 10.297, 11.644], [7.567, 3.724, 11.138], [3.077, 2.262, 8.484], [6.088, 8.315, 7.303], [6.265, 6.781, 6.813], [9.41, 5.917, 10.171], [1.585, 2.295, 12.138], [3.602, 1.123, 5.826], [2.88, 2.423, 17.034], [8.343, 5.433, 6.513], [1.749, 6.509, 8.014], [6.435, 1.004, 12.583], [4.21, 0.931, 13.968], [5.746, 3.326, 8.734], [9.298, 0.886, 9.252], [4.974, 7.711, 10.02], [5.972, 8.356, 8.936], [3.092, 10.142, 5.323], [4.138, 3.494, 8.584], [3.791, 0.718, 19.301], [0.234, 7.938, 22.653], [0.283, 9.689, 24.608], [8.716, 6.531, 17.586], [1.649, 9.688, 23.133], [3.884, 8.404, 19.345], [6.662, 2.69, 20.932], [6.898, 2.681, 23.152], [0.358, 7.965, 20.546], [5.486, 0.936, 22.663], [0.205, 5.05, 15.26], [2.898, 9.402, 16.83], [9.49, 4.432, 24.244], [0.925, 8.225, 18.589], [8.342, 9.685, 24.673], [0.35, 4.63, 20.503], [1.673, 4.367, 19.043], [8.009, 4.431, 22.865], [4.234, 6.053, 20.198], [6.898, 6.182, 23.151], [3.084, 9.686, 24.668], [8.344, 6.185, 24.673], [1.649, 2.687, 23.13], [7.469, 2.987, 17.058], [5.376, 7.768, 20.516], [2.031, 3.843, 14.904], [6.613, 4.572, 19.003], [6.901, 9.683, 23.147], [9.469, 9.472, 20.454], [6.444, 1.126, 18.853], [5.528, 2.681, 24.624], [5.482, 4.43, 22.665], [1.648, 6.188, 23.133], [2.764, 7.938, 22.849], [9.547, 6.445, 20.475], [8.012, 7.933, 22.86], [9.488, 7.934, 24.243], [5.207, 4.378, 20.518], [6.655, 6.114, 21.079], [5.484, 7.926, 22.665], [8.342, 2.681, 24.677], [9.49, 0.934, 24.242], [5.528, 6.179, 24.624], [2.538, 9.704, 18.692], [0.232, 4.436, 22.652], [5.316, 1.074, 20.548], [9.068, 1.325, 19.393], [8.98, 9.531, 17.191], [0.285, 2.687, 24.609], [2.654, 2.547, 19.293], [3.983, 2.7, 20.921], [4.231, 4.435, 24.246], [5.527, 9.683, 24.614], [10.133, 7.906, 16.814], [1.491, 6.269, 21.026], [2.766, 0.935, 22.847], [9.137, 4.15, 19.583], [4.231, 7.934, 24.246], [4.262, 3.723, 18.709], [6.816, 7.786, 19.113], [0.119, 0.735, 20.498], [2.762, 4.44, 22.849], [0.284, 6.185, 24.61], [7.736, 2.779, 19.046], [0.237, 0.941, 22.651], [4.232, 0.934, 24.244], [0.268, 8.984, 15.14], [1.134, 2.646, 20.916], [8.015, 0.933, 22.857], [7.952, 6.052, 19.355], [3.085, 2.686, 24.66], [3.085, 6.188, 24.665], [5.577, 3.02, 14.368], [6.917, 4.844, 12.129], [7.833, 9.827, 19.01], [1.125, 1.331, 15.307], [2.797, 5.398, 11.879], [9.502, 8.26, 13.343], [1.289, 0.92, 18.881], [8.962, 1.563, 15.661], [9.346, 6.778, 15.187], [1.102, 6.333, 16.542], [6.248, 9.732, 20.917], [1.541, 9.684, 20.94], [5.162, 3.015, 16.794], [7.279, 5.474, 15.532], [2.418, 9.983, 14.705], [8.991, 4.04, 14.875], [3.45, 3.422, 12.988], [3.164, 6.007, 17.938], [0.596, 5.849, 13.418], [6.688, 0.839, 15.253]]}, "structure_after_r2SCAN": {"cell_angstrom": [10.5, 10.5, 30.0], "elements": "O Si Si O O Si Si O O Si O O O O O O Si Si O O O O O Si O O O O O Si O O Si Si Si O O O O O Si O Si O O Si O Si O O O O O O Si Si Si O Si O Si O O O O O Si Si Si O O O O O O O Hf O O Hf Hf O Hf O Hf O O Hf O O O Hf O O Hf O Hf O O Hf O O O O Hf O O O Hf Hf O O O Hf O Hf O Hf O O O Hf O Hf O Hf O O O Hf O O Hf O O Hf O Hf O O O Hf O O O O Eu O O Ac O Ac O O O O Eu Ac Ac O Ac Ac O O", "tags": "01110110100100100000110011110000010110001101001101000110001101001101100012212112121121211212222111121122221221122221211121122112121112212211212211111111111111111111", "positions_angstrom": [[3.617, 1.126, 7.457], [1.514, 1.328, 10.93], [7.93, 1.037, 12.018], [8.114, 0.739, 10.398], [2.63, 7.328, 5.63], [7.044, 6.484, 11.946], [1.614, 2.71, 15.991], [6.095, 4.151, 5.867], [7.224, 7.169, 13.363], [1.507, 3.139, 6.253], [9.418, 0.23, 6.084], [1.697, 8.311, 9.881], [2.141, 4.634, 6.014], [0.182, 6.115, 6.076], [6.338, 3.094, 10.241], [10.441, 2.784, 5.921], [6.279, 2.517, 6.057], [1.749, 6.162, 6.406], [7.219, 9.412, 6.936], [8.988, 1.961, 8.007], [0.25, 3.374, 16.556], [8.876, 0.16, 12.97], [2.459, 2.173, 5.356], [8.832, 9.543, 7.037], [4.974, 5.127, 16.334], [4.003, 8.799, 10.851], [0.374, 6.103, 10.864], [1.825, 7.897, 12.366], [9.32, 8.074, 6.64], [2.61, 7.685, 8.726], [4.846, 8.746, 6.397], [6.202, 2.205, 7.656], [6.778, 5.261, 6.858], [5.715, 1.501, 14.014], [9.443, 6.507, 7.012], [0.181, 1.167, 10.013], [8.291, 2.634, 12.07], [1.699, 2.822, 7.848], [9.465, 6.393, 8.644], [7.808, 2.2, 5.606], [1.506, 6.215, 12.066], [5.738, 6.908, 11.119], [3.26, 8.761, 6.173], [8.779, 4.41, 10.246], [5.09, 1.649, 5.341], [9.194, 1.832, 6.382], [2.788, 1.607, 9.916], [2.405, 8.885, 11.197], [9.324, 9.931, 8.535], [8.401, 6.847, 11.054], [3.969, 6.852, 9.039], [2.619, 8.9, 7.651], [6.53, 4.688, 8.357], [1.888, 10.342, 11.608], [7.584, 3.727, 11.133], [3.077, 2.262, 8.484], [6.088, 8.315, 7.303], [6.265, 6.781, 6.813], [9.433, 5.897, 10.17], [1.525, 2.386, 12.083], [3.602, 1.123, 5.826], [2.823, 2.441, 17.029], [8.343, 5.433, 6.513], [1.749, 6.509, 8.014], [6.396, 0.996, 12.572], [4.137, 1.102, 13.876], [5.746, 3.326, 8.734], [9.277, 0.884, 9.26], [4.961, 7.735, 10.028], [5.972, 8.356, 8.936], [3.092, 10.142, 5.323], [4.138, 3.494, 8.584], [3.66, 0.843, 19.239], [0.044, 8.095, 22.526], [0.093, 9.846, 24.48], [8.614, 6.677, 17.519], [1.459, 9.844, 23.006], [3.72, 8.573, 19.388], [6.542, 2.838, 20.839], [6.708, 2.837, 23.024], [0.226, 8.116, 20.417], [5.296, 1.092, 22.536], [0.208, 5.069, 15.199], [2.961, 9.458, 16.809], [9.299, 4.588, 24.116], [0.834, 8.365, 18.488], [8.151, 9.842, 24.546], [0.244, 4.79, 20.378], [1.579, 4.482, 18.962], [7.819, 4.587, 22.737], [4.161, 6.19, 20.106], [6.707, 6.338, 23.024], [2.894, 9.842, 24.54], [8.153, 6.342, 24.546], [1.458, 2.843, 23.003], [7.509, 3.125, 16.962], [5.256, 7.908, 20.418], [2.059, 3.912, 14.924], [6.506, 4.698, 18.896], [6.711, 9.839, 23.02], [9.354, 9.616, 20.272], [6.262, 1.378, 18.694], [5.337, 2.838, 24.496], [5.292, 4.587, 22.538], [1.457, 6.344, 23.006], [2.574, 8.094, 22.722], [9.436, 6.606, 20.337], [7.822, 8.089, 22.732], [9.298, 8.09, 24.116], [5.095, 4.506, 20.397], [6.554, 6.264, 20.974], [5.293, 8.083, 22.537], [8.152, 2.837, 24.549], [9.3, 1.091, 24.115], [5.338, 6.336, 24.496], [2.432, 9.832, 18.613], [0.042, 4.593, 22.524], [5.192, 1.229, 20.427], [8.946, 1.477, 19.258], [8.95, 9.55, 17.031], [0.095, 2.843, 24.481], [2.535, 2.676, 19.219], [3.86, 2.84, 20.836], [4.041, 4.591, 24.118], [5.337, 9.84, 24.487], [10.091, 7.926, 16.718], [1.343, 6.423, 20.928], [2.576, 1.092, 22.72], [9.025, 4.319, 19.492], [4.041, 8.091, 24.118], [4.148, 3.848, 18.645], [6.648, 7.892, 18.983], [-0.026, 0.877, 20.371], [2.572, 4.596, 22.722], [0.094, 6.342, 24.482], [7.653, 2.95, 18.945], [0.047, 1.097, 22.524], [4.042, 1.09, 24.116], [0.3, 8.965, 15.08], [0.99, 2.79, 20.819], [7.824, 1.09, 22.729], [7.832, 6.196, 19.252], [2.895, 2.843, 24.532], [2.895, 6.345, 24.537], [5.63, 3.149, 14.221], [6.94, 4.871, 12.09], [7.681, 9.961, 18.778], [1.176, 1.356, 15.221], [2.881, 5.518, 11.765], [9.562, 8.222, 13.267], [1.171, 1.037, 18.811], [9.024, 1.658, 15.554], [9.382, 6.75, 15.118], [1.03, 6.345, 16.54], [6.116, 9.895, 20.81], [1.38, 9.83, 20.854], [5.161, 2.948, 16.748], [7.25, 5.448, 15.433], [2.448, 9.946, 14.639], [9.047, 4.059, 14.723], [3.431, 3.502, 12.983], [3.149, 6.088, 17.8], [0.712, 5.855, 13.403], [6.53, 0.99, 15.293]]}, "run_times": ["melt and quench of 2 cells with the learned potential PET-MAD, 64 runs (164 atoms): 3,180 to 7,196 s each on 4 vCPUs (AMD EPYC).", "r²SCAN relaxation in VASP, 128 runs (164 atoms): 1,221 to 12,076 s each on 16 vCPUs (AMD EPYC, Intel Xeon).", "HSE06 single point in VASP, 4 runs (164 atoms): 1,514 to 2,201 s each on 16 vCPUs (AMD EPYC)."]}